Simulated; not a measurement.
{"formula": "C2H10GaN", "space_group": "C2/c", "property": "Bader charges", "method": {"name": "r²SCAN+rVV10, with Bader's analysis of the density", "program": "our DFT code", "known_error": "In our tests on over 100 crystals, our DFT code's and VASP's mean charges of an element differed by 0.01 e in the median, and by about 0.3 e at most, in perchlorates, where our DFT code's match a calculation with all the electrons."}, "notes": ["Sites are numbered by element in the order of the structure's list, and are given only where an element's atoms differ by 0.05 e or more.", "A Bader charge is not an oxidation state: in a salt it's usually smaller, and in an alloy it also counts how the atoms share the space.", "Our own script averages the atoms' charges, and gives any maximum of the density on a bond between two like atoms of a non-metal or metalloid to those atoms.", "The remaining notes are on the crystal's structure and ground state.", "In a crystal of molecules, the gap in r²SCAN+rVV10 was typically 35 to 45% narrower than by G₀W₀ in our tests."], "values": {"mean_charges_e": {"N": -1.15, "H": -0.06, "Ga": 1.2, "C": 0.29}, "charges_of_unlike_sites_e": {"H1": 0.03, "H2": 0.03, "H3": 0.03, "H4": 0.04, "H5": -0.43, "H6": 0.06, "H7": 0.05, "H8": 0.42, "H9": -0.42, "H10": -0.44}, "mean_basin_volumes_Å3": {"N": 10.6, "H": 8.1, "Ga": 15.0, "C": 9.4}}, "structure": {"cell": {"a": 16.448, "b": 6.163, "c": 10.087, "beta": 100.77}, "sites": [["N", "8f", 0.1394, 0.239, 0.0696], ["H", "8f", 0.0312, 0.1577, 0.1394], ["H", "8f", 0.0445, 0.1915, 0.9018], ["H", "8f", 0.0633, 0.4315, 0.171], ["H", "8f", 0.0753, 0.4672, 0.9311], ["H", "8f", 0.1076, 0.2084, 0.5472], ["H", "8f", 0.1182, 0.2182, 0.2683], ["H", "8f", 0.14, 0.2824, 0.8627], ["H", "8f", 0.1885, 0.3421, 0.0969], ["H", "8f", 0.2439, 0.0795, 0.7168], ["H", "8f", 0.2348, 0.0487, 0.4502], ["Ga", "8f", 0.1893, 0.0711, 0.5733], ["C", "8f", 0.0847, 0.2637, 0.1685], ["C", "8f", 0.0972, 0.2996, 0.9327]], "relaxed_in": "r²SCAN+rVV10", "starting_structure": "a measured one from the Crystallography Open Database"}, "ground_state": {"method": "r²SCAN+rVV10", "program": "our DFT code", "energy_above_hull_meV_per_atom": 162, "magnetic_order": "none"}, "notes_on_the_results": {"notes": ["The remaining notes are on the crystal's structure and ground state.", "Its volume ends 8% smaller than in the measured structure from which it began. The calculation leaves out thermal and zero-point expansion."]}, "run_times": {"this_property": ["Our DFT code, r²SCAN+rVV10 single point with Bader charges (56 atoms, 72 k-points): 24 s on 16 vCPUs (AMD EPYC)."]}}